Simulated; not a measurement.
{"formula": "Sc8PTe3S3", "space_group": "R-3m", "property": "plasma frequency and Fermi velocity", "method": {"name": "r²SCAN", "program": "The DFT code and BoltzTraP2 26.3.1", "known_error": "In our tests on 28 metals, its plasma frequencies missed the measured ones by 13% in the median and were mostly too high, most of all in the magnets Fe and FeSn, at 1.7 and 2.6 times the measured."}, "notes": ["BoltzTraP2 interpolated the bands from 189 irreducible k-points. The sums over the Fermi surface are at 300 K, without spin–orbit coupling. The plasma frequency is Drude's, unscreened. All electrons are taken to have one mean free path λ, which isn't calculated. Correlations that make electrons heavier are left out."], "structure": {"cell": {"a": 7.645, "c": 19.636}, "sites": [["Sc", "6c", 0, 0, 0.2687], ["Sc", "18h", 0.166, 0.834, 0.0685], ["P", "3a", 0, 0, 0], ["Te", "9d", 0.5, 0, 0.5], ["S", "9e", 0.5, 0, 0]], "relaxed_in": "r²SCAN", "starting_structure": "a calculated one from the Alexandria database"}, "values": {"plasma_frequency_eV": 2.25, "rms_fermi_velocity_1e5_m_per_s": 3.52, "resistivity_times_mean_free_path_1e-16_ohm_m2": 37.2, "lowest_plasma_frequency_eV": 1.09, "highest_plasma_frequency_eV": 2.64, "resistivity_times_mean_free_path_along_best_axis_1e-16_ohm_m2": 27.0, "resistivity_times_mean_free_path_along_worst_axis_1e-16_ohm_m2": 149}, "ground_state": {"method": "r²SCAN", "program": "dft", "energy_above_hull_meV_per_atom": 76, "magnetic_order": "none"}, "notes_on_the_results": {"notes": ["The plasma frequency is 2.64 eV in the ab plane and 1.09 along c, with a root mean square of 2.25. On their own k-mesh, these sums have 0.34 states per eV and atom at the Fermi level.", "The resistivity times λ is 27.0 × 10⁻¹⁶ Ω m² in the ab plane and 149 along c, with a harmonic mean of 37.2."]}, "run_times": {"this_property": ["r²SCAN single point with band energies, 5 runs (15 atoms, 5×5×5 k-mesh): from 9 s (bands at 189 k-points) to 96 s (bands at 320 k-points) on 16 vCPUs, summing to 3.2 min.", "BoltzTraP2, band interpolation and Boltzmann transport, 3 runs (15 atoms, 6 bands): from 4 s (32 irreducible k-points) to 5 s (189 irreducible k-points) on 4 vCPUs (AMD EPYC), summing to 13 s.", "Together these used 52 vCPU-minutes."]}}